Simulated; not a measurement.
{"formula": "Na3Sn2ClF6", "space_group": "R-3c", "property": "the band gap as a Kohn–Sham gap plus an explicit derivative discontinuity", "method": {"name": "the GLLB-SC potential, starting from the crystal as relaxed in r²SCAN", "program": "GPAW 26.7.0", "run_in": "GLLB-SC", "in_general": "Kuisma and colleagues' potential (2010) models exact exchange, and jumps when an electron is added. It runs self-consistently on the ground state's structure, in any antiferromagnetic order, without spin–orbit coupling. Against measured gaps (Tran and Blaha's list, 2017), at measured cells, ours err by 0.35 eV without bias for 29 common s–p semiconductors. They average 0.8 eV too high for 19 wide-gap insulators, and 0.9 too low for four copper(I) compounds. GPAW gives the levels and the discontinuity, and our own scripts find the band edges. Any check in JDFTx uses pseudopotentials from an atomic solver of our own, since it can't read GPAW's files."}, "values": {"band_gap_in_GLLB-SC_in_eV": 5.48, "excess_of_the_least_direct_gap_over_the_band_gap_in_GLLB-SC_in_eV": 0.22}, "structure": {"cell": {"a": 5.722, "c": 42.993}, "sites": [["Na", "6b", 0, 0, 0], ["Na", "12c", 0, 0, 0.1844], ["Sn", "12c", 0, 0, 0.1081], ["Cl", "6a", 0, 0, 0.25], ["F", "36f", 0.0434, 0.418, 0.3069]], "relaxed_in": "r²SCAN", "starting_structure": "a calculated one from the Materials Cloud three-dimensional crystals database, as copied in the data set Massive Atomic Diversity"}, "notes_on_the_results": {"notes": ["Band gap in GLLB-SC, by GPAW, on the structure that r²SCAN gave: 5.48 eV, indirect, from Γ to a point near k = (0.34, 0.34, 0). The least direct gap is 5.70 eV, at a point near k = (0.28, 0.35, 0.85). Here k is in the reciprocal axes of the conventional cell.", "The Kohn–Sham levels lie 3.78 eV apart, and the derivative discontinuity raises the empty ones by 1.71 eV.", "Band gap in r²SCAN itself, by our DFT code in the ground state: 3.66 eV, indirect, from the zone-boundary point k = (0, 0.5, 1) to a point near k = (0.32, 0.33, 1.12)."]}, "run_times": {"this_calculation": ["GPAW, GLLB-SC ground state and band-edge search (24 atoms, 32 k-points): 44 min on 16 vCPUs (Intel Xeon)."]}}